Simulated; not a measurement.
{"formula": "Sc2MgZrC", "space_group": "P4/mmm", "property": "electric field gradients and quadrupole couplings", "method": {"name": "r²SCAN", "program": "dft", "known_error": "In our tests on 74 crystals, 83 quadrupole couplings of various elements lay typically 10% from the measured ones, and within 25% four times in five, though small ones can be far off."}, "notes": ["The gradients are for atoms at rest. Vzz is the tensor's principal value of largest size. A coupling is the size of eQVzz/h, for the isotope's tabulated quadrupole moment Q (Stone, IAEA, INDC(NDS)-0833, 2021)."], "caution": "Some of these results are doubtful; see the notes after them.", "structure": {"cell": {"a": 4.583, "c": 4.633}, "sites": [["Sc", "2e", 0, 0.5, 0.5], ["Mg", "1a", 0, 0, 0], ["Zr", "1c", 0.5, 0.5, 0], ["C", "1d", 0.5, 0.5, 0.5]], "relaxed_in": "r²SCAN", "starting_structure": "a calculated one from the Alexandria database"}, "values": {"sites": {"Sc": {"Vzz_1e21_V_per_m2": -8.7, "asymmetry": 0.17, "Vzz_axis": "at right angles to c (towards a neighbouring C)", "isotope": "45Sc", "quadrupole_coupling_size_MHz": 46.3, "highest_NQR_line_MHz": 9.89}, "Mg": {"Vzz_1e21_V_per_m2": 0.1, "asymmetry": 0.0, "isotope": "25Mg", "quadrupole_coupling_size_MHz": 0.493, "highest_NQR_line_MHz": 0.148}, "Zr": {"Vzz_1e21_V_per_m2": -23.1, "asymmetry": 0.0, "isotope": "91Zr", "quadrupole_coupling_size_MHz": 98.3, "highest_NQR_line_MHz": 29.5}, "C": {"Vzz_1e21_V_per_m2": -0.6, "asymmetry": 0.0}}}, "ground_state": {"method": "r²SCAN", "program": "dft", "energy_above_hull_meV_per_atom": 43, "magnetic_order": "none"}, "notes_on_the_results": {"notes": ["At Mg, Zr and C, a coarser mesh of k-points may change the gradient by up to a quarter, or by 0.04 × 10²¹ V/m² where it is small."]}, "run_times": {"this_property": ["r²SCAN single point with electric field gradients, 2 runs (5 atoms): 13 s (1,936 k-points) and 21 s (3,888 k-points) on 4 vCPUs (AMD EPYC)."]}}